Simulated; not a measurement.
{"material": "amorphous Si₆₄H₂₄C₁₂ at 2.079 g/cm³", "family": "covalent amorphous films", "design": {"base": "Si", "second": "H", "second_percent": 24, "third": "C", "third_percent": 12, "fourth": null, "fourth_percent": 0, "packing": 92}, "nominal_atomic_percent": {"C": 12.0, "H": 24.0, "Si": 64.0}, "method": "One cell of this glass, which learned potentials quenched from the melt and DFT then relaxed. One cell's values scatter about the glass's. Springs hindered gas molecules from forming while it was hot, and where there is Si they also hinder any O from bonding to C or H. The density is an input. So fast a quench leaves far more dangling bonds than a real film has, and the composition may really crystallise or unmix. VASP then calculated the cells in r²SCAN+rVV10 at one k-point, without spin. A cell counts as relaxed if no force is over 0.15 eV/Å. A learned potential proposes how the ions follow a strain or a field, and directions in which it slides are pinned. That can leave one cell's modulus a fifth too high. The moduli are Voigt's averages, an upper bound. Neighbours are counted within 0.4 Å of the sum of their covalent radii but not across four-membered rings, and their means are over the atoms other than hydrogen. The mean bond length averages each kind of bond's median, and leaves out bonds to hydrogen. The formation energy is from the elements' crystals and molecules, whose runs had their own cutoff and k-meshes, with no correction. The electrons' responses are plain r²SCAN's. The spectrum is of independent electrons on a finer mesh, with the empty bands raised by HSE06's shift. The index is at 633 nm, from ε∞ in a finite field, with that spectrum's dispersion. A defect's absorption can pull a cell's index below √ε∞.", "check_against_measurements": {"summary": "Against measurements on deposited films, at their measured densities, this method's mean error, and its root-mean-square error in a change, were: Young's modulus 15% high and 31% (9 cases, and 4 with no value); index 31% high and 76% (10 cases, and 7 with no value); dielectric constant κ 4% low and 23% (13 cases, and 1 with no value). Over amorphous materials of all sorts, they were 1% high and 2% for 50 bond lengths, and 1% high and 13% for 53 coordination numbers. The index did no better than predicting no change. No formation energy or thermal conductivity was compared.", "properties": {"Young's modulus": {"bar": "missed, with an error in a change of 31%, against a bar of 22% and 143% for predicting no change", "least_change_taken_as_resolved": "37%"}, "dielectric constant κ": {"bar": "missed, with an error in a change of 23%, against a bar of 15% and 40% for predicting no change", "least_change_taken_as_resolved": "27%"}, "mean bond length": {"bar": "missed, with an error in a change of 2.7% among films, against a bar of 2% and 22% for predicting no change", "least_change_taken_as_resolved": "4%"}, "mean coordination number": {"bar": "missed, with an error in a change of 13% (15% among films), against a bar of 10% and 69% for predicting no change", "least_change_taken_as_resolved": "17%"}}, "failed": {"refractive index": "an error in a change of 76%, against a bar of 3.5% and 18% for predicting no change"}}, "caution": "Some of these results are doubtful; see the notes after them.", "atoms_in_the_cell": {"C": 14, "H": 28, "Si": 74}, "density_g_per_cm3": 2.079, "youngs_modulus_gpa": 85.063, "mean_coordination": 4.0, "mean_bond_length_angstrom": 2.281, "formation_energy_ev_per_atom": 0.21, "pressure_gpa": 0.404, "bulk_modulus_gpa": 58.644, "shear_modulus_gpa": 33.802, "hse06_gap_between_levels_at_gamma_ev": 0.291, "failures": ["It gave no response to a field. Its gap in r²SCAN is under 0.25 eV, which is too narrow for a finite field."], "structure_from_the_learned_potential": {"cubic_cell_side_angstrom": 12.202, "positions_angstrom": {"C": [[2.95, 3.563, 4.286], [9.404, 3.964, 7.118], [9.739, 0.691, 5.652], [0.724, 0.986, 7.264], [11.783, 11.391, 5.891], [1.072, 0.38, 3.467], [1.106, 0.844, 4.796], [6.678, 1.427, 7.828], [3.914, 3.027, 5.076], [8.731, 1.259, 4.668], [4.584, 11.916, 4.034], [5.46, 11.468, 2.871], [10.508, 11.701, 5.082], [0.533, 0.334, 5.932]], "H": [[1.407, 0.411, 7.909], [9.238, 1.639, 3.779], [8.479, 10.178, 8.514], [5.095, 0.472, 4.633], [4.316, 11.105, 4.716], [9.247, 0.399, 6.584], [9.727, 0.345, 8.798], [1.649, 1.771, 4.933], [11.97, 0.985, 7.799], [1.424, 5.779, 3.195], [4.896, 2.827, 4.633], [10.457, 1.476, 5.909], [8.159, 2.084, 5.097], [7.348, 0.893, 8.503], [8.019, 0.505, 4.337], [3.65, 0.151, 3.679], [5.394, 0.02, 2.087], [6.824, 1.026, 6.824], [6.509, 11.43, 3.164], [8.567, 11.106, 2.494], [9.862, 10.817, 5.044], [8.782, 3.09, 6.931], [7.491, 0.868, 2.231], [6.967, 2.479, 7.815], [7.319, 11.269, 5.52], [10.231, 3.661, 7.766], [10.789, 11.933, 4.051], [11.498, 11.112, 6.911]], "Si": [[9.697, 3.075, 10.659], [4.871, 1.245, 8.331], [6.851, 9.908, 5.89], [10.704, 6.772, 10.343], [11.239, 2.886, 1.959], [2.904, 6.472, 12.112], [4.535, 2.236, 10.444], [0.539, 1.19, 1.932], [3.016, 11.551, 12.138], [5.02, 9.749, 2.229], [1.383, 7.272, 3.318], [1.625, 8.986, 8.672], [8.146, 8.959, 7.712], [1.415, 1.01, 11.96], [3.708, 2.731, 6.929], [1.005, 10.829, 3.007], [2.599, 5.612, 8.405], [7.868, 4.457, 10.051], [2.833, 7.374, 9.909], [5.532, 3.009, 1.524], [11.518, 4.588, 10.514], [8.208, 12.138, 11.592], [5.004, 5.717, 2.92], [1.373, 2.768, 7.209], [10.103, 7.952, 2.927], [9.838, 7.251, 8.119], [6.132, 11.329, 10.941], [7.915, 7.335, 3.419], [2.781, 7.478, 5.217], [4.9, 9.765, 7.196], [3.519, 3.92, 2.481], [8.673, 6.184, 11.391], [11.732, 8.047, 4.575], [4.953, 0.744, 12.156], [5.202, 5.948, 11.798], [5.864, 9.348, 12.129], [3.014, 10.202, 10.217], [4.988, 6.813, 4.967], [7.838, 8.122, 0.098], [9.949, 4.819, 5.559], [1.432, 6.019, 6.414], [9.911, 8.936, 0.839], [2.151, 4.4, 0.595], [8.418, 5.336, 7.981], [8.786, 5.027, 1.34], [9.317, 11.129, 1.207], [10.801, 5.789, 2.332], [2.725, 9.989, 1.659], [6.718, 6.463, 1.443], [11.588, 11.471, 1.221], [5.553, 4.273, 10.179], [2.377, 2.885, 11.006], [6.303, 5.974, 6.863], [7.808, 5.461, 4.816], [11.837, 12.011, 11.106], [6.076, 7.987, 8.273], [2.554, 9.4, 6.515], [1.283, 4.034, 5.152], [1.624, 8.029, 1.082], [6.126, 8.633, 4.065], [11.306, 6.607, 6.354], [11.858, 8.336, 11.795], [5.108, 7.855, 10.422], [4.691, 4.643, 7.978], [0.416, 9.995, 10.316], [1.222, 3.92, 9.269], [0.639, 10.004, 5.17], [7.363, 1.531, 0.918], [6.966, 4.32, 2.878], [11.416, 4.117, 3.926], [9.893, 0.791, 10.21], [9.25, 2.851, 0.738], [12.059, 4.654, 0.646], [4.745, 11.212, 8.989]]}}, "structure_relaxed_by_dft": {"cubic_cell_side_angstrom": 12.202, "positions_angstrom": {"C": [[2.943, 3.566, 4.302], [9.446, 3.954, 7.139], [9.73, 0.715, 5.652], [0.709, 0.969, 7.269], [11.76, 11.398, 5.855], [1.109, 0.402, 3.463], [1.158, 0.837, 4.821], [6.663, 1.401, 7.915], [3.913, 3.007, 5.087], [8.691, 1.29, 4.701], [4.608, 11.979, 4.064], [5.527, 11.5, 2.942], [10.493, 11.736, 5.048], [0.526, 0.341, 5.924]], "H": [[1.403, 0.385, 7.904], [9.17, 1.674, 3.794], [8.356, 10.168, 8.615], [5.12, 0.506, 4.702], [4.266, 11.167, 4.717], [9.262, 0.405, 6.596], [9.766, 0.268, 8.802], [1.792, 1.702, 4.991], [11.953, 0.955, 7.81], [1.418, 5.758, 3.168], [4.89, 2.781, 4.638], [10.449, 1.506, 5.906], [8.129, 2.116, 5.15], [7.318, 1.111, 8.743], [7.966, 0.533, 4.388], [3.712, 0.256, 3.655], [5.506, 0.033, 2.139], [6.903, 0.771, 7.052], [6.568, 11.447, 3.277], [8.604, 11.109, 2.516], [9.839, 10.855, 4.981], [8.848, 3.048, 7.011], [7.481, 0.911, 2.253], [6.881, 2.442, 7.652], [7.4, 11.188, 5.447], [10.295, 3.723, 7.796], [10.777, 11.993, 4.019], [11.466, 11.113, 6.876]], "Si": [[9.681, 3.058, 10.615], [4.826, 1.237, 8.371], [6.87, 9.875, 5.903], [10.726, 6.789, 10.28], [11.218, 2.859, 1.925], [2.816, 6.452, 12.092], [4.523, 2.31, 10.448], [0.551, 1.208, 1.941], [3.128, 11.581, 12.19], [5.111, 9.773, 2.274], [1.37, 7.248, 3.303], [1.634, 8.949, 8.58], [8.043, 8.943, 7.805], [1.464, 0.977, 11.974], [3.699, 2.722, 6.94], [1.08, 10.841, 2.978], [2.564, 5.585, 8.346], [7.851, 4.49, 10.026], [2.696, 7.316, 9.864], [5.425, 3.107, 1.207], [11.503, 4.588, 10.485], [8.294, 12.149, 11.632], [4.969, 5.743, 2.881], [1.355, 2.744, 7.205], [10.068, 7.906, 2.933], [9.799, 7.265, 8.085], [6.195, 11.374, 10.982], [7.906, 7.222, 3.507], [2.756, 7.463, 5.189], [4.896, 9.798, 7.164], [3.521, 3.89, 2.501], [8.702, 6.203, 11.349], [11.724, 8.052, 4.537], [5.013, 0.831, 12.163], [5.112, 6.086, 11.756], [5.988, 9.426, 0.021], [3.144, 10.02, 10.319], [4.961, 6.77, 4.98], [7.883, 8.129, 0.093], [9.93, 4.76, 5.522], [1.36, 6.011, 6.379], [9.943, 8.92, 0.858], [2.122, 4.365, 0.639], [8.403, 5.34, 7.938], [8.782, 5.082, 1.262], [9.372, 11.118, 1.24], [10.776, 5.77, 2.306], [2.825, 9.985, 1.685], [6.663, 6.496, 1.401], [11.644, 11.459, 1.239], [5.516, 4.369, 10.169], [2.357, 2.892, 11.015], [6.294, 5.943, 6.83], [7.754, 5.279, 4.784], [11.907, 11.954, 11.11], [5.928, 7.963, 8.285], [2.566, 9.422, 6.452], [1.256, 4.008, 5.151], [1.622, 8.047, 1.095], [6.123, 8.566, 4.08], [11.234, 6.605, 6.293], [11.885, 8.32, 11.79], [4.941, 8.133, 10.453], [4.67, 4.648, 7.956], [0.597, 9.956, 10.345], [1.192, 3.894, 9.255], [0.627, 10.01, 5.143], [7.391, 1.544, 0.923], [6.929, 4.31, 2.73], [11.405, 4.09, 3.892], [9.958, 0.753, 10.2], [9.242, 2.891, 0.704], [12.033, 4.645, 0.623], [4.767, 11.175, 9.028]]}}, "notes_on_the_results": {"known_limit": "A later test found that the cells of amorphous Si₆₄H₂₄C₁₂ at 2.079 g/cm³ (a packing of 92) have partly unmixed. On average, Si is 92% of the atoms in a cell's richer half and 42% in the other, where a random mix would give about 71% and 57%. The means over the cells may therefore depend on their size, and needn't be a uniform film's. "}, "run_times": ["melt and quenches on learned NEPs in LAMMPS, and an anneal on PET-MAD-S 1.6, 6 runs (116 to 117 atoms): 2,950 to 6,928 s each on 4 vCPUs (AMD EPYC, Intel Xeon).", "r²SCAN+rVV10 relaxation in VASP, 6 runs (116 to 117 atoms): 490 to 1,920 s each on 16 vCPUs (AMD EPYC, Intel Xeon).", "r²SCAN response to a field in VASP, 2 runs (117 atoms): 2,013 to 3,257 s each on 16 vCPUs (AMD EPYC).", "r²SCAN+rVV10 force constants in VASP, 2 runs (117 atoms): 991 to 1,248 s each on 16 vCPUs (AMD EPYC).", "r²SCAN+rVV10 elastic constants in VASP, 6 runs (116 to 117 atoms): 1,071 to 1,768 s each on 16 vCPUs (AMD EPYC).", "HSE06 levels in VASP, 4 runs (116 to 117 atoms): 95 to 180 s each on 16 vCPUs (AMD EPYC, Intel Xeon).", "r²SCAN optical spectrum in VASP, 4 runs (116 to 117 atoms): 366 to 781 s each on 16 vCPUs (AMD EPYC, Intel Xeon).", "r²SCAN response to a field in VASP, with no result, 2 runs: 57 to 100 s each on 16 vCPUs (AMD EPYC, Intel Xeon)."]}